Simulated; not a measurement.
{"formula": "Sr2Pd3AgGe4", "space_group": "P-4m2", "property": "plasma frequency and Fermi velocity", "method": {"name": "r²SCAN", "program": "The DFT code and BoltzTraP2 26.3.1", "known_error": "In our tests on 28 metals, its plasma frequencies missed the measured ones by 13% in the median and were mostly too high, most of all in the magnets Fe and FeSn, at 1.7 and 2.6 times the measured."}, "notes": ["BoltzTraP2 interpolated the bands from 660 irreducible k-points. The sums over the Fermi surface are at 300 K, without spin–orbit coupling. The plasma frequency is Drude's, unscreened. All electrons are taken to have one mean free path λ, which isn't calculated. Correlations that make electrons heavier are left out."], "values": {"plasma_frequency_eV": 4.92, "rms_fermi_velocity_1e5_m_per_s": 6.47, "resistivity_times_mean_free_path_1e-16_ohm_m2": 13.7, "lowest_plasma_frequency_eV": 3.46, "highest_plasma_frequency_eV": 5.51, "resistivity_times_mean_free_path_along_best_axis_1e-16_ohm_m2": 10.7, "resistivity_times_mean_free_path_along_worst_axis_1e-16_ohm_m2": 32.3}, "structure": {"cell": {"a": 4.426, "c": 10.298}, "sites": [["Sr", "2g", 0, 0.5, 0.254], ["Pd", "1a", 0, 0, 0], ["Pd", "2g", 0, 0.5, 0.6223], ["Ag", "1b", 0.5, 0.5, 0], ["Ge", "1c", 0.5, 0.5, 0.5], ["Ge", "1d", 0, 0, 0.5], ["Ge", "2g", 0, 0.5, 0.8677]], "relaxed_in": "r²SCAN", "starting_structure": "a calculated one from the Alexandria database"}, "ground_state": {"method": "r²SCAN", "program": "dft", "energy_above_hull_meV_per_atom": 43, "magnetic_order": "none"}, "notes_on_the_results": {"notes": ["The plasma frequency is 5.51 eV in the ab plane and 3.46 along c, with a root mean square of 4.92. On their own k-mesh, these sums have 0.45 states per eV and atom at the Fermi level.", "The resistivity times λ is 10.7 × 10⁻¹⁶ Ω m² in the ab plane and 32.3 along c, with a harmonic mean of 13.7."]}, "run_times": {"this_property": ["r²SCAN single point with band energies (10 atoms, 256 k-points, bands at 50 k-points): 31 s on 4 vCPUs (AMD EPYC).", "r²SCAN single point with band energies, 6 runs (10 atoms, 256 k-points): from 18 s (bands at 115 k-points) to 42 s (bands at 320 k-points) on 16 vCPUs (AMD EPYC), summing to 3.3 min.", "BoltzTraP2, band interpolation and Boltzmann transport, 4 runs (10 atoms, 7 bands): from 5 s (50 irreducible k-points) to 9 s (660 irreducible k-points) on 4 vCPUs (AMD EPYC), summing to 26 s.", "Together these used 57 vCPU-minutes."]}}